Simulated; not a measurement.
{"what": "the O 1s, Si 2p and In 3d XPS lines at a defect", "defect": "a vacancy of O", "passivant": "2 H", "place": "1.8 Å into the amorphous SiO₂ from interface 2, amorphous InGaZnO₄ over amorphous SiO₂", "stack": "amorphous SiO₂ on amorphous InGaZnO₄ (model 2)", "model": "The clean cell has 245 atoms and is 11.0 × 11.0 Å in the plane. It repeats 14 Å of amorphous InGaZnO₄ and 13 Å of amorphous SiO₂, with no vacuum. The periodic stack has 14 Å of amorphous InGaZnO₄ and 13 Å of amorphous SiO₂, with two abrupt interfaces and no hydrogen. Both glasses were melted and quenched together, with walls to keep their cations from mixing, on the learned potential NEP89, and then annealed on the learned potential PET-MAD, while a restraint kept the layers from polarising along the normal. This one was chosen from 8 that r²SCAN relaxed, by their energies, gaps, built-in fields and odd coordinations. r²SCAN aged it by keeping whichever of 280 local disturbances lowered it, and relaxed its atoms and its period at a fixed area. It is one model of many possible local structures.", "method": "XPS binding energies by ΔSCF in VASP 6.6.1, with plane waves to 420 eV and PAW potentials, in the screened hybrid HSE06, the meta-GGA r²SCAN and the GGA PBEsol, each self-consistent. A binding energy is the total energy with one core electron taken from one atom, less the ground state's, with the atoms held. The valence electrons relax about the hole. The hole is spherical and has no spin, and the other core electrons are frozen, so there are no multiplets, spin–orbit splittings, satellites or widths. The structures were relaxed beforehand in our DFT code's HSE06. The runs have the one k-point (¼, ¼, ¼). The electron leaves the cell, and the hole's periodic images are removed by this study's own solution of Komsa and Pasquarello's model, with the layers' calculated optical permittivities. That leaves a lone hole at its nearest interface, with the thick layer on each side going on for ever, and with any layer of under 8.5 Å between them as it is. No layer has free carriers. The defect has the lowest form that a search found near its site, from starts that were built by rule or proposed by learned potentials. It's named as it was built, and its bonds show what it became. Only a few of the added and near atoms have a hole. Most near ones were picked for a bond to an added atom or for the largest change of their potential in our DFT code, so they aren't typical. Each charge has the spin that a search for lower electronic states found in our DFT code, and keeps it with the hole. Of the charges that stayed at the defect, those given are up to three that HSE06 has lowest as the Fermi level crosses the upper half of the gap of amorphous InGaZnO₄, with the one at its top, and the neutral one of a bare O vacancy. None under −4 was tried, and those over +4 only for some impurities and added protons. The defect's own images are removed by that model too, with static permittivities, and its cell is lined up with the clean stack at the far atoms. The PAW files are Ga_d, H, In_d, O, Si_GW and Zn. VASP's warning from BRMIX comes once, as a charged cell's run starts from neutral atoms' densities, and is harmless there. Where mixing didn't settle, a run went on by direct minimisation, and any error from FEXCP is that first try's.", "known_errors": "Against measurements, this study's HSE06 values (r²SCAN's at metals) were off on average by 0.32 eV (28.4%) in 55 shifts of atoms at interfaces or defects (with the right sign in 50 of the 51 of 0.3 eV or more), 0.33 eV (12.1%) in 16 shifts between layers (with the right sign in 16 of the 16 of 0.3 eV or more) and 0.42 eV (42% of a typical shift of 1 eV) in 38 lines counted from another element's or from a metal's Fermi level. Our marks are 25% with nine right signs in ten for each of the first two groups, and 0.5 eV for the third. By those, the first misses. Without GeO₂'s values, whose miss led us to change Ge's PAW file, the first group was 0.29 eV (26.6%) off, and the first misses. 49 more measured values have no calculated one. A measured peak's assignment to a bonding is itself often inferred, and some were measured on another shell, as Ga's and Ge's 3d. Of the shifts in the first two groups, O's 12 were 0.50 eV (32.1%) off; Si's 36 were 0.20 eV (10.8%) off; In's 2 were 0.20 eV (41%) off, too small. As a test of the frozen core, HSE06's shifts between gas molecules were set against all-electron ΔSCF in PySCF: O 1s was, on average over 15 shifts, 0.02 eV (1%) off; Si 2p was, on average over 5 shifts, 0.26 eV (12%) too large; In 3d was, in one shift, within 0.01 eV (1%). In r²SCAN, a cell of twice the area moved six shifts in three clean stacks by up to 0.04 eV (4% of a shift of 1 eV), and a 4 × 4 mesh of k-points by up to 0.01. A shift between two layers includes this model's interface dipole. Its error can only be judged from the band offsets, which have the functional's own error too. In our DFT code's HSE06 its barrier for holes from amorphous InGaZnO₄ into amorphous SiO₂, as a mean over its interfaces, is 0.48 eV (30%) under one laboratory's measurement. Over this study's defects the size checks average 0.02, 0.03 and 0.07 eV at charges 0, ±1 and ±2 (about 9, 3 and 6% of the initial-state changes), though far-reaching forms have none. At ±3 and ±4, where few have one, the correction for the defect's images averages 0.4 eV (25%). No higher charge has one, so those are the least sure. ", "notes": ["With the defect in charge +4, the passivant has left the vacancy's neighbours, and bonds only to O101 and O74; Si162 lies 1.5 Å from its own site in the clean stack.", "A hole and its periodic images can pull an empty level under the filled ones, and the lowest state then has electrons in that level, which sudden photoemission need not put there. Where that happened or was likely, or the run didn't settle, the value is instead that of the state which direct minimisation reaches from the ground state's orbitals, with no empty bands, of which VASP warns. That is so in r²SCAN for In31 in charge +4, and in r²SCAN and PBEsol for In31 in charge +2.", "No value is given where the hole pulls an empty level under the filled ones, and draws electrons into it, which sudden photoemission need not do. That is so in PBEsol for In31 in charge +4."], "conventions": "A shift is positive where the binding energy is higher, and counts from a layer's mean line in the clean stack: O 1s and In 3d from that of the amorphous InGaZnO₄ and Si 2p from that of the amorphous SiO₂. A mean line is that of the layer's regular inner atoms, with their mean initial state and the mean screening of up to three of them. A shift's initial-state part is that of the core's Kohn–Sham level in the ground state, and its final-state part is the rest, which comes from how the hole is screened. Each binding energy is calculated as a difference from the same line in a gas, and put on an absolute scale by the measured O 1s at 539.9 eV in H₂O (as given in Huang, J. Chem. Theory Comput., 20, 7990, 2024) and Si 2p at 107.3 eV in SiH₄ (as given in Ozaki, arXiv:1607.05544, 2016). A shift uses no measured value. The valence edge of amorphous InGaZnO₄ is its bulk's, at the layer's middle in the clean stack, in each functional's own bands, and a crystal's includes spin–orbit coupling. Its distance from this cell's last filled level is our DFT code's, with r²SCAN's for PBEsol. A measurement from the Fermi level is higher by that level's height over the edge. An IAO charge is an atom's charge in our DFT code's intrinsic atomic orbitals, in HSE06, without the hole. Atoms keep their numbers in the clean stack. A depth counts from the plane that divides two layers, which an interface's own atoms can lie on either side of. Interface 1 is amorphous InGaZnO₄ under amorphous SiO₂. Interface 2 is amorphous InGaZnO₄ over amorphous SiO₂. Added atoms follow the last. A change is an atom's binding energy with the defect, less its own in the clean stack. Places in Å count from the defect's centre, with z across the layers. In the model of the images the defect is three Gaussian charges of either sign, at that centre and 4 Å above and below it, which add up to its own and are fitted to the far atoms' levels.", "mean_lines_of_the_clean_stack": [{"line": "In 3d", "layer": "amorphous InGaZnO₄", "inner_atoms": 8, "of_which_a_hole_counts_in_the_mean": 3, "shift_eV": "the zero", "In 3d binding energy from the valence edge of amorphous InGaZnO₄, less that of gaseous InCl₃ from the vacuum, eV": {"HSE06": -10.94, "r²SCAN": -10.19, "PBEsol": -9.98}, "standard_deviation_of_their_initial_state_shifts_in_PBEsol_eV": 0.25, "slope_of_the_layer's_initial_state_shifts_along_z_in_PBEsol_eV_per_nm": -0.07, "part of the line that is screening by the other layers, in the continuum model, eV": 0.05}, {"line": "O 1s", "layer": "amorphous InGaZnO₄", "inner_atoms": 46, "of_which_a_hole_counts_in_the_mean": 3, "shift_eV": "the zero", "O 1s binding energy from the valence edge of amorphous InGaZnO₄, eV": {"HSE06": 527.93, "r²SCAN": 528.75, "PBEsol": 529.07}, "standard_deviation_of_their_initial_state_shifts_in_PBEsol_eV": 0.33, "slope_of_the_layer's_initial_state_shifts_along_z_in_PBEsol_eV_per_nm": -0.07, "part of the line that is screening by the other layers, in the continuum model, eV": 0.04}, {"line": "Si 2p", "layer": "amorphous SiO₂", "inner_atoms": 18, "of_which_a_hole_counts_in_the_mean": 3, "shift_eV": "the zero", "Si 2p binding energy from the valence edge of amorphous InGaZnO₄, eV": {"HSE06": 100.71, "r²SCAN": 101.47, "PBEsol": 101.47}, "standard_deviation_of_their_initial_state_shifts_in_PBEsol_eV": 0.28, "slope_of_the_layer's_initial_state_shifts_along_z_in_PBEsol_eV_per_nm": -0.48, "part of the line that is screening by the other layers, in the continuum model, eV": -0.09}, {"line": "O 1s", "layer": "amorphous SiO₂", "inner_atoms": 34, "of_which_a_hole_counts_in_the_mean": 3, "shift_eV": {"HSE06": 1.82, "r²SCAN": 1.83, "PBEsol": 1.73}, "O 1s binding energy from the valence edge of amorphous InGaZnO₄, eV": {"HSE06": 529.75, "r²SCAN": 530.58, "PBEsol": 530.8}, "standard_deviation_of_their_initial_state_shifts_in_PBEsol_eV": 0.21, "slope_of_the_layer's_initial_state_shifts_along_z_in_PBEsol_eV_per_nm": -0.48, "part of the line that is screening by the other layers, in the continuum model, eV": -0.09}], "the_same_atoms_in_the_clean_stack": [{"atom": "O101", "place": "0.5 Å into the amorphous InGaZnO₄ from interface 2", "bonds_angstrom": {"Si161": 1.614, "In31": 2.166, "In39": 2.222}, "bond_angles_degrees": [103, 123, 134], "iao_charge": -0.89, "O 1s shift, eV": {"HSE06": 0.87, "r²SCAN": 0.85, "PBEsol": 0.76}, "parts_of_PBEsol's_shift_eV": {"initial_state": -0.02, "final_state": 0.78}}, {"atom": "Si162", "place": "3.2 Å into the amorphous SiO₂ from interface 2", "bonds_angstrom": {"O100": 1.587, "O114": 1.612, "O196": 1.626, "O216": 1.627}, "iao_charge": 1.8, "Si 2p shift, eV": {"HSE06": -1.11, "r²SCAN": -1.1, "PBEsol": -1.06}, "parts_of_PBEsol's_shift_eV": {"initial_state": -0.89, "final_state": -0.17}}, {"atom": "In31", "place": "0.1 Å into the amorphous InGaZnO₄ from interface 2", "bonds_angstrom": {"O100": 2.049, "O217": 2.118, "O124": 2.153, "O68": 2.158, "O101": 2.166}, "iao_charge": 1.27, "In 3d shift, eV": {"HSE06": 0.18, "r²SCAN": 0.17, "PBEsol": 0.16}, "parts_of_PBEsol's_shift_eV": {"initial_state": -0.11, "final_state": 0.27}}], "with_the_defect": [{"charge": "+4", "net_spin_moment_mu_B": 0, "Fermi levels at which our DFT code's HSE06 has it lowest of the charges that stayed at the defect, in eV over the valence edge of amorphous InGaZnO₄ where that layer comes nearest, in a gap of 2.62 eV": [0.0, 1.96], "place": "0.2 Å into the amorphous SiO₂ from interface 2", "new_bonds_angstrom": {"In31–O198": 2.22, "In31–O227": 2.09, "Zn59–O131": 2.18, "O74–H247": 0.96, "O101–H246": 0.98, "Si162–O213": 1.79}, "broken_bonds_angstrom": {"In31–O101": 2.98, "In39–O101": 2.54, "Zn59–O109": 2.74}, "atoms_with_a_hole": [{"atom": "O101", "which": "bonded to the added H", "place": "0.4 Å into the amorphous InGaZnO₄ from interface 2", "bonds_angstrom": {"H246": 0.976, "Si161": 1.661}, "bond_angles_degrees": [115], "iao_charge": -0.8, "O 1s shift, eV": {"HSE06": 4.31, "r²SCAN": 4.21, "PBEsol": 3.86}, "parts_of_PBEsol's_shift_eV": {"initial_state": 2.47, "final_state": 1.39}, "change_eV": {"HSE06": 3.44, "r²SCAN": 3.37, "PBEsol": 3.1}, "parts_of_PBEsol's_change_eV": {"initial_state": 2.49, "final_state": 0.61}}, {"atom": "Si162", "which": "5.2 Å from the defect's centre", "place": "4.5 Å into the amorphous SiO₂ from interface 2", "bonds_angstrom": {"O196": 1.579, "O114": 1.583, "O216": 1.594, "O213": 1.789}, "iao_charge": 1.86, "Si 2p shift, eV": {"HSE06": 2.51, "r²SCAN": 2.44, "PBEsol": 2.32}, "parts_of_PBEsol's_shift_eV": {"initial_state": 2.52, "final_state": -0.2}, "change_eV": {"HSE06": 3.62, "r²SCAN": 3.54, "PBEsol": 3.38}, "parts_of_PBEsol's_change_eV": {"initial_state": 3.41, "final_state": -0.03}}, {"atom": "In31", "which": "3.0 Å from the defect's centre", "place": "0.3 Å into the amorphous InGaZnO₄ from interface 2", "bonds_angstrom": {"O68": 2.059, "O124": 2.069, "O227": 2.085, "O198": 2.221, "O217": 2.231}, "iao_charge": 1.25, "In 3d shift, eV": {"HSE06": 2.11, "r²SCAN": 2.05}, "change_eV": {"HSE06": 1.93, "r²SCAN": 1.88}}], "near_atoms_angstrom": {"H246": [0.54, -0.51, 0.58], "O217": [0.64, 1.27, 0.88], "O101": [0.95, -1.4, 0.61], "H247": [-1.93, 0.32, 1.06], "Si161": [0.1, -2.57, -0.21], "O223": [-1.46, -2.15, 0.06], "O74": [-2.05, 0.93, 1.79], "In31": [2.81, 0.93, 0.51], "O201": [0.27, -2.59, -1.8], "O198": [1.92, 2.38, -0.9], "In21": [-0.28, 1.37, 2.88], "O125": [-3.32, -0.32, -0.7], "Si148": [-2.74, -1.82, -0.93], "O124": [3.81, -0.4, -0.72], "In39": [1.79, -1.93, 2.94], "O219": [-2.52, -1.86, 2.91], "Zn50": [-3.56, 2.24, 1.39], "O196": [2.84, 2.13, -3.28], "In37": [-3.22, -0.1, 3.62], "O114": [1.35, 0.3, -4.67], "O216": [3.6, -0.24, -3.53], "Si162": [2.76, 0.9, -4.27]}, "PBEsol's initial-state changes of the near atoms' lines, with no hole, eV": {"O217 1s": 2.04, "O101 1s": 2.49, "Si161 2p": 1.57, "O223 1s": 1.42, "O74 1s": 2.77, "In31 3d": 1.99, "O201 1s": 1.47, "O198 1s": 2.53, "In21 3d": 1.59, "O125 1s": 1.5, "Si148 2p": 1.33, "O124 1s": 1.73, "In39 3d": 1.14, "Zn50 2p": 1.25, "O196 1s": 2.34, "In37 3d": 1.31, "O114 1s": 2.31, "O216 1s": 2.28, "Si162 2p": 3.41}}, {"charge": "+2", "net_spin_moment_mu_B": 0, "Fermi levels at which our DFT code's HSE06 has it lowest of the charges that stayed at the defect, in eV over the valence edge of amorphous InGaZnO₄ where that layer comes nearest, in a gap of 2.62 eV": [1.97, 2.62], "place": "1.2 Å into the amorphous SiO₂ from interface 2", "new_bonds_angstrom": {"In31–O198": 2.26, "In31–O227": 2.09, "Zn59–O131": 2.26, "O101–H247": 0.98, "Si162–H246": 1.48}, "broken_bonds_angstrom": {"In31–O101": 2.93, "In39–O101": 2.61, "Zn59–O109": 2.52}, "atoms_with_a_hole": [{"atom": "O101", "which": "bonded to the added H", "place": "0.4 Å into the amorphous InGaZnO₄ from interface 2", "bonds_angstrom": {"H247": 0.977, "Si161": 1.66}, "bond_angles_degrees": [113], "iao_charge": -0.8, "O 1s shift, eV": {"HSE06": 3.72, "r²SCAN": 3.64, "PBEsol": 3.32}, "parts_of_PBEsol's_shift_eV": {"initial_state": 1.9, "final_state": 1.42}, "change_eV": {"HSE06": 2.85, "r²SCAN": 2.8, "PBEsol": 2.57}, "parts_of_PBEsol's_change_eV": {"initial_state": 1.92, "final_state": 0.65}}, {"atom": "Si162", "which": "bonded to the added H", "place": "3.4 Å into the amorphous SiO₂ from interface 2", "bonds_angstrom": {"H246": 1.479, "O114": 1.587, "O216": 1.611, "O196": 1.617}, "iao_charge": 1.6, "Si 2p shift, eV": {"HSE06": 0.14, "r²SCAN": 0.11, "PBEsol": 0.09}, "parts_of_PBEsol's_shift_eV": {"initial_state": 0.3, "final_state": -0.21}, "change_eV": {"HSE06": 1.25, "r²SCAN": 1.21, "PBEsol": 1.15}, "parts_of_PBEsol's_change_eV": {"initial_state": 1.19, "final_state": -0.04}}, {"atom": "In31", "which": "2.5 Å from the defect's centre", "place": "0.4 Å into the amorphous InGaZnO₄ from interface 2", "bonds_angstrom": {"O124": 2.066, "O68": 2.066, "O227": 2.093, "O217": 2.162, "O198": 2.262}, "iao_charge": 1.25, "In 3d shift, eV": {"HSE06": 1.65, "r²SCAN": 1.59, "PBEsol": 1.48}, "parts_of_PBEsol's_shift_eV": {"initial_state": 1.38, "final_state": 0.1}, "change_eV": {"HSE06": 1.47, "r²SCAN": 1.42, "PBEsol": 1.32}, "parts_of_PBEsol's_change_eV": {"initial_state": 1.49, "final_state": -0.17}}], "near_atoms_angstrom": {"H246": [0.15, 0.34, -1.02], "H247": [-0.54, -0.54, 1.62], "O101": [-0.09, -1.41, 1.63], "O217": [-0.36, 1.25, 1.91], "Si162": [1.04, 0.48, -2.19], "In31": [1.75, 0.87, 1.61], "O198": [0.96, 2.46, 0.21], "O201": [-0.79, -2.59, -0.79], "Si141": [-0.47, 2.62], "Si161": [-0.94, -2.58, 0.81], "O124": [2.92, -0.49, 0.57], "O216": [2.28, -0.54, -2.01], "O240": [-1.66, 2.64, -0.03], "O196": [1.73, 1.94, -2.19], "O114": [0.22, 0.08, -3.49], "O223": [-2.5, -2.21, 1.12], "Si159": [3.5, -0.54, -0.98], "O68": [2.0, -0.06, 3.43], "In21": [-1.39, 1.3, 3.88], "O74": [-3.1, 0.88, 2.92], "In39": [0.81, -1.97, 4.01]}, "PBEsol's initial-state changes of the near atoms' lines, with no hole, eV": {"O101 1s": 1.92, "O217 1s": 1.35, "Si162 2p": 1.19, "In31 3d": 1.49, "O198 1s": 1.74, "O201 1s": 0.94, "Si141 2p": 1.29, "Si161 2p": 1.05, "O124 1s": 1.25, "O216 1s": 1.22, "O240 1s": 1.06, "O196 1s": 1.28, "O114 1s": 1.0, "O223 1s": 0.79, "O68 1s": 0.76, "In21 3d": 0.74, "O74 1s": 0.63, "In39 3d": 0.76}}], "agreement_of_the_functionals_on_the_changes": {"margin": 0.1, "all methods": {"on_each_atom's_sign": {"agree": 6, "disagree": 0}, "on_each_pair's_order": {"agree": 15, "disagree": 0}}, "r²SCAN against HSE06": {"on_each_atom's_sign": {"agree": 6, "disagree": 0}, "on_each_pair's_order": {"agree": 15, "disagree": 0}, "mean_difference": -0.0567, "mean_absolute_difference_as_percent_of_the_mean_size": 2.3, "mean_absolute_difference_in_changes_between_atoms_as_percent_of_their_mean_size": 1.4}, "PBEsol against HSE06": {"on_each_atom's_sign": {"agree": 5, "disagree": 0}, "on_each_pair's_order": {"agree": 10, "disagree": 0}, "mean_difference": -0.222, "mean_absolute_difference_as_percent_of_the_mean_size": 8.8, "mean_absolute_difference_in_changes_between_atoms_as_percent_of_their_mean_size": 9.1}}, "median minutes for one hole on 32 CPUs, with each functional starting from the last one's orbitals": {"PBEsol": 6.5, "r²SCAN": 6.2, "HSE06": 66.6}, "run_times": ["single points of the ground state in VASP, in PBEsol, then r²SCAN, then HSE06, 3 runs (245 to 246 atoms): 4,421 to 7,737 s each on 32 vCPUs (AMD EPYC).", "single points with a core hole in VASP, in PBEsol, then r²SCAN, then HSE06, 21 runs (245 to 246 atoms): 3,062 to 6,563 s each on 32 vCPUs (AMD EPYC, Intel Xeon).", "single points with a core hole and no empty bands in VASP, from PBEsol's ground state, in PBEsol, then r²SCAN, 2 runs (246 atoms): 1,007 to 1,433 s each on 32 vCPUs (AMD EPYC)."]}